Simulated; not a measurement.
{"formula": "Si3N4", "space_group": "P6_3/m", "property": "a dopant's or impurity's charge states, levels and formation energy", "of": {"defect": "P on N's site", "site": ["N", "6h", 0.3303, 0.2991, 0.25]}, "series": ["Guests on N's site in Si3N4 (P6_3/m)", "P on N's site in different crystals"], "results": {"r²SCAN": {"method": {"name": "r²SCAN supercell at one k-point, searched from several starting structures in PBEsol, corrected for its size, and set against HSE06's band edges, with the energies of the states that are stable or nearly so from a larger supercell of 168 atoms", "program": "VASP 6.6.1 for the supercells and the alignment of the band edges, and our DFT code for the host's permittivities, gap in HSE06 and competing phases, with our own scripts for the search, the relaxations and the size correction", "known_error": "As it's run here, against 16 measured levels of s and p elements on a site (12 in Si or Ge), this method was 0.09 eV off on average, or 7% of the gap (34% at worst), where guessing mid-gap is 31% off. That passed our mark. It gave no value for 2 more. The tests of the method as it's run here weren't blind: the calculation, and our rules for which values count, were refined after results on those cases had been seen, though nothing was fitted to them. Formation energies were checked only for 8 interstitial 3d metals in Si, and were 0.43 eV (16%) from measured ones on average, and mostly too low.", "formation_energies": "They are VASP's, all lowered by 0.11 eV, which is our DFT code's difference from it on single points at a charge of 0, each with its own elements. That is because VASP's PAW files here are lighter."}, "values": {"host_band_gap_in_HSE06_eV": 5.77, "stable_charges": [2, 1, 0, -2], "further_charges_may_be_stable": true, "transition_levels": [{"charges": "+2/+1", "above_valence_band_eV": 0.04, "below_conduction_band_eV": 5.72}, {"charges": "+1/0", "above_valence_band_eV": 0.96, "below_conduction_band_eV": 4.8}, {"charges": "0/-2", "above_valence_band_eV": 5.1, "below_conduction_band_eV": 0.67}], "formation_energy_with_fermi_level_at_valence_band_top_eV": {"+4": 2.95, "+2": 2.08, "+1": 2.13, "0": 3.09, "-1": 8.38, "-2": 13.29}, "formation_energy_with_fermi_level_in_mid_gap_eV": 3.09, "growth_for_these_energies": {"favours_the_defect": "most", "chemical_potentials_from_elements_at_0_K_eV": {"P": -0.11, "N": -2.04}, "in_equilibrium_with": ["solid SiP₂ from the Materials Project", "solid SiP from the Materials Project"]}, "unpaired_electrons": {"+2": 0, "+1": 1, "0": 0, "-2": 0}, "capture_of_a_carrier": {"charge_before": 1, "captures": "electron", "zero_phonon_line_eV": 4.8, "relaxation_energy_eV": 1.24, "mean_phonon_energy_meV": 61, "huang_rhys_factor": 20.4, "classical_barrier_to_nonradiative_capture_eV": 2.57, "emission_peak_if_radiative_eV": 3.56, "emission_width_at_300_K_eV": 0.71}}, "bader_charges": {"method": "Bader's partition of r²SCAN's density in our DFT code, on VASP's structures and spins, in units of e. They are usually much smaller than formal charges.", "by_the_cell's_charge": {"+2": {"guest": -0.86, "atom_that_it_replaces": -2.41, "nearest_neighbours": [{"element": "Si", "count": 2, "mean_charge": 3.0, "in_the_perfect_crystal": 3.22}, {"element": "N", "count": 3, "mean_charge": -2.3, "in_the_perfect_crystal": -2.41}]}, "+1": {"guest": -1.57, "atom_that_it_replaces": -2.41, "nearest_neighbours": [{"element": "Si", "count": 3, "mean_charge": 3.13, "in_the_perfect_crystal": 3.22}]}, "0": {"guest": -2.07, "atom_that_it_replaces": -2.41, "nearest_neighbours": [{"element": "Si", "count": 3, "mean_charge": 3.08, "in_the_perfect_crystal": 3.22}]}, "−2": {"guest": -2.06, "atom_that_it_replaces": -2.41, "nearest_neighbours": [{"element": "Si", "count": 3, "mean_charge": 2.69, "in_the_perfect_crystal": 3.22}]}, "−4": {"guest": -1.76, "atom_that_it_replaces": -2.41, "nearest_neighbours": [{"element": "Si", "count": 3, "mean_charge": 2.36, "in_the_perfect_crystal": 3.22}]}}}, "second_code": {"method": "Our DFT code repeated the stable states in r²SCAN as single points on VASP's structures and spins, with its own PAW files and its own energies of the elements. It then searched each for a lower electronic state, with the spin free and the atoms held. The structures, the band edges, any change in a larger supercell and any hydrogen-like estimate are taken from the first calculation, so those aren't checked.", "levels_above_valence_band": {"(+2/+1)": {"VASP_eV": 0.04, "dft_eV": 0.1, "difference_as_percent_of_the_gap": 1.0}, "(+1/0)": {"VASP_eV": 0.96, "dft_eV": 0.96, "difference_as_percent_of_the_gap": 0.0}, "(0/−2)": {"VASP_eV": 5.1, "dft_eV": 5.08, "difference_as_percent_of_the_gap": -0.3}}, "formation_energy_from_the_elements_in_mid_gap": {"VASP_eV": 5.14, "dft_eV": 5.03, "difference_as_percent": -2.2}, "search_by_charge": {"+2": "It found no state more than 0.05 eV lower.", "+1": "It found no state more than 0.05 eV lower.", "0": "It found no state more than 0.05 eV lower.", "−2": "It found no state more than 0.05 eV lower.", "−4": "It found no state more than 0.05 eV lower."}}, "g0w0": {"method": "Our DFT code ran G₀W₀ from r²SCAN, without spin–orbit coupling, on the host's own cell, with a k-mesh of 5×2×2, and on the defect's closed shells, with the supercell's 84 sites and one k-point. A closed shell's quasiparticle gives the level with the atoms held, and our own code corrects that for the cell's size, taking its charge as a point. VASP's energy of the relaxation that follows is added where an electron leaves, and subtracted where one arrives. A level that takes several electrons at once is the mean of its steps. These levels weren't converged in the cell's size or checked against measurements, and a d or f level can depend strongly on the functional from which G₀W₀ starts.", "host's_gap_eV": 6.63, "levels": {"(+2/+1)": {"r²SCAN's_level_as_percent_of_HSE06's_gap": 1, "G₀W₀'s_level_above_its_valence_band_eV": 0.3, "as_percent_of_its_gap": 5, "steps": [{"from_charge": 2, "to_charge": 1, "G₀W₀'s_level_with_the_atoms_held_eV": 1.86, "r²SCAN's_relaxation_energy_eV": 1.46, "change_in_a_larger_supercell_eV": -0.1}]}, "(+1/0)": {"r²SCAN's_level_as_percent_of_HSE06's_gap": 17, "G₀W₀'s_level_above_its_valence_band_eV": 0.93, "as_percent_of_its_gap": 14, "steps": [{"from_charge": 0, "to_charge": 1, "G₀W₀'s_level_with_the_atoms_held_eV": 0.14, "r²SCAN's_relaxation_energy_eV": 0.78, "change_in_a_larger_supercell_eV": 0.01}]}, "(0/−2)": {"r²SCAN's_level_as_percent_of_HSE06's_gap": 88, "G₀W₀'s_level_above_its_valence_band_eV": 5.48, "as_percent_of_its_gap": 83, "steps": [{"from_charge": 0, "to_charge": -1, "G₀W₀'s_level_with_the_atoms_held_eV": 6.55, "r²SCAN's_relaxation_energy_eV": 0.73, "change_in_a_larger_supercell_eV": -0.01}, {"from_charge": -2, "to_charge": -1, "G₀W₀'s_level_with_the_atoms_held_eV": 3.52, "r²SCAN's_relaxation_energy_eV": 1.61, "change_in_a_larger_supercell_eV": 0.04}]}}}}, "HSE06": {"method": {"name": "HSE06 supercell at one k-point, with the atoms relaxed from where r²SCAN left them after a search in PBEsol, and corrected for its size, with r²SCAN's changes of energy in a larger supercell of 168 atoms", "program": "Our DFT code, after the semilocal runs in VASP 6.6.1, with our own scripts for the search, the relaxations and the size correction", "known_error": "As it's run here, against 18 measured levels of s and p elements on a site (13 in Si or Ge), this method was 0.08 eV off on average, or 9% of the gap (36% at worst), and mostly too high, where guessing mid-gap is 32% off. That passed our mark. The tests of the method as it's run here weren't blind: the calculation, and our rules for which values count, were refined after results on those cases had been seen, though nothing was fitted to them."}, "values": {"host_band_gap_eV": 5.77, "stable_charges": null, "transition_levels": [{"charges": "+1/0", "above_valence_band_eV": 0.84, "below_conduction_band_eV": 4.93}, {"charges": "0/-2", "above_valence_band_eV": 5.0, "below_conduction_band_eV": 0.76}, {"charges": "-2/-4", "above_valence_band_eV": null, "below_conduction_band_eV": null}]}}, "DD-RSH-CAM": {"method": {"name": "DD-RSH-CAM supercell at one k-point, with the atoms relaxed from where r²SCAN left them after a search in PBEsol, and corrected for its size, with r²SCAN's changes of energy in a larger supercell of 168 atoms", "program": "Our DFT code, after the semilocal runs in VASP 6.6.1, with our own scripts for the search, the relaxations and the size correction", "known_error": "As it's run here, against 16 measured levels of s and p elements on a site (13 in Si or Ge), this method was 0.10 eV off on average, or 10% of the gap (42% at worst), and mostly too high, where guessing mid-gap is 31% off. That passed our mark. It gave no value for 2 more. The tests of the method as it's run here weren't blind: the calculation, and our rules for which values count, were refined after results on those cases had been seen, though nothing was fitted to them."}, "values": {"host_band_gap_eV": 6.87, "stable_charges": null, "transition_levels": [{"charges": "+4/+3", "above_valence_band_eV": 0.15, "below_conduction_band_eV": 6.73}, {"charges": "+3/+2", "above_valence_band_eV": 0.24, "below_conduction_band_eV": 6.63}, {"charges": "+2/+1", "above_valence_band_eV": 0.43, "below_conduction_band_eV": 6.44}, {"charges": "+1/0", "above_valence_band_eV": 1.5, "below_conduction_band_eV": 5.37}, {"charges": "0/-2", "above_valence_band_eV": 5.72, "below_conduction_band_eV": 1.15}, {"charges": "-2/-4", "above_valence_band_eV": null, "below_conduction_band_eV": null}], "capture_of_a_carrier": {"charge_before": 1, "captures": "electron", "zero_phonon_line_eV": 5.37, "relaxation_energy_eV": 1.17, "mean_phonon_energy_meV": 65, "huang_rhys_factor": 17.9, "classical_barrier_to_nonradiative_capture_eV": 3.77, "emission_peak_if_radiative_eV": 4.2, "emission_width_at_300_K_eV": 0.71}}}}, "formation_energy_from_the_elements_in_mid_gap": {"about": "The guest comes from its element at 0 K, and any atom that it replaces returns to its own, so no compound limits their chemical potentials. The Fermi level is in the middle of HSE06's gap, and each method has its own lowest charge there. The elements have r²SCAN's structures and magnetic orders in each method, but for weak moments and moves worth under 0.05 eV, and any change that r²SCAN found in a larger supercell is added in each. Unless it's noted otherwise, the r²SCAN and rev-vdW-DF2 values are VASP's, shifted by our DFT code's difference from it on single points in r²SCAN. The HSE06 value comes from the same code and supercells as its levels, with no dispersion forces. The rev-vdW-DF2 value comes from single points in VASP on r²SCAN's structures and spins, at each charge within 0.5 eV of the lowest in r²SCAN. HSE06's and rev-vdW-DF2's formation energies haven't been checked against measurements.", "r²SCAN": {"program": "VASP, shifted towards our DFT code", "charge": 0, "energy_eV": 5.03}, "HSE06": {"program": "our DFT code", "charge": 0, "energy_eV": 4.8, "by_charge_with_fermi_level_at_valence_band_top_eV": {"+1": 3.96, "0": 4.8, "−2": 14.81}}, "rev-vdW-DF2": {"program": "VASP, shifted towards our DFT code", "charge": 0, "energy_eV": 4.87}, "agreement": {"on_the_sign": "they agree", "spread_eV": 0.23, "spread_as_percent_of_the_mean_size": 5}}, "explaining_quantities": {"about": "These are for the first supercell, and the charges that came out stable, except those whose energy is only an estimate. Each functional relaxes from the last one's structure, and stops once it's predicted to gain under 8 meV more (16 in r²SCAN, after its first step), so distances may be a few hundredths of an Å off its own minimum, or still the last one's. One k-point can split bonds that should be equal, by as much as 6% for a soft centre in a narrow gap, and so a splitting of that size doesn't show a real distortion. A guest's move off its site may be false too. Orbitals are Kohn–Sham ones at the supercell's one k-point, which misses the band edges, and count from that functional's own valence-band top with no correction for the cell's charge, so they aren't transition levels. The nearest atoms needn't all be bonded.", "host_band_edges_on_r²SCAN's_structure_with_the_mean_potentials_aligned": {"r²SCAN": {"valence_band_top_eV": 0.0, "conduction_band_bottom_eV": 4.98}, "HSE06": {"valence_band_top_eV": -0.69, "conduction_band_bottom_eV": 5.08}}, "host_static_permittivity_in_r²SCAN_principal_values": [7.8, 7.8, 7.8], "r²SCAN": {"moments_and_shares": "within VASP's atomic spheres", "nearest_atoms_of_the_replaced_atom_Å": {"Si": [1.73, 1.74, 1.74]}, "by_charge": {"+2": {"nearest_atoms_Å": {"Si": [2.21, 2.23, 2.74], "N": [2.52, 2.62, 2.66, 2.71]}, "guest_off_its_site_Å": 1.11, "largest_move_of_a_host_atom_Å": 0.99, "the_cell's_moment_μB": 0, "highest_filled_orbital": {"eV": -0.19, "percent_on_the_guest": 14}, "lowest_empty_orbital": {"eV": 1.19, "percent_on_the_guest": 45}}, "+1": {"nearest_atoms_Å": {"Si": [2.09, 2.1, 2.2]}, "guest_off_its_site_Å": 0.21, "largest_move_of_a_host_atom_Å": 0.67, "the_cell's_moment_μB": 1, "moment_on_the_guest_μB": 0.36, "highest_filled_orbital": {"eV": -0.13, "percent_on_the_guest": 27}, "lowest_empty_orbital": {"eV": 1.3, "percent_on_the_guest": 59}}, "0": {"nearest_atoms_Å": {"Si": [2.07, 2.1, 2.1]}, "guest_off_its_site_Å": 0.74, "largest_move_of_a_host_atom_Å": 0.38, "the_cell's_moment_μB": 0, "highest_filled_orbital": {"eV": 0.05, "percent_on_the_guest": 40}, "lowest_empty_orbital": {"eV": 4.92, "percent_on_the_guest": 0}}, "-2": {"nearest_atoms_Å": {"Si": [2.11, 2.12, 2.15]}, "guest_off_its_site_Å": 0.76, "largest_move_of_a_host_atom_Å": 0.7, "the_cell's_moment_μB": 0, "highest_filled_orbital": {"eV": 2.43, "percent_on_the_guest": 0}, "lowest_empty_orbital": {"eV": 4.84, "percent_on_the_guest": 0}}, "-4": {"is_settled": false, "nearest_atoms_Å": {"Si": [2.13, 2.29, 2.38]}, "guest_off_its_site_Å": 1.97, "largest_move_of_a_host_atom_Å": 0.87, "the_cell's_moment_μB": 0, "highest_filled_orbital": {"eV": 2.49, "percent_on_the_guest": 19}, "lowest_empty_orbital": {"eV": 4.35, "percent_on_the_guest": 16}}}}, "HSE06": {"moments_and_shares": "Hirshfeld's and Voronoi's, in our DFT code", "nearest_atoms_of_the_replaced_atom_Å": {"Si": [1.73, 1.74, 1.74]}, "by_charge": {"+1": {"is_settled": false, "nearest_atoms_Å": {"Si": [2.11, 2.11, 2.19]}, "guest_off_its_site_Å": 0.22, "largest_move_of_a_host_atom_Å": 0.67, "the_cell's_moment_μB": 1, "moment_on_the_guest_μB": 0.61, "highest_filled_orbital": {"eV": -0.06, "percent_on_the_guest": 36}, "lowest_empty_orbital": {"eV": 2.07, "percent_on_the_guest": 59}}, "0": {"is_settled": false, "nearest_atoms_Å": {"Si": [2.09, 2.11, 2.11]}, "guest_off_its_site_Å": 0.77, "largest_move_of_a_host_atom_Å": 0.39, "the_cell's_moment_μB": 0, "highest_filled_orbital": {"eV": 0.16, "percent_on_the_guest": 45}, "lowest_empty_orbital": {"eV": 5.75, "percent_on_the_guest": 11}}, "-2": {"is_settled": false, "nearest_atoms_Å": {"Si": [2.12, 2.13, 2.16]}, "guest_off_its_site_Å": 0.78, "largest_move_of_a_host_atom_Å": 0.7, "the_cell's_moment_μB": 0, "highest_filled_orbital": {"eV": 2.56, "percent_on_the_guest": 1}, "lowest_empty_orbital": {"eV": 5.66, "percent_on_the_guest": 12}}, "-4": {"is_settled": false, "nearest_atoms_Å": {"Si": [2.15, 2.29, 2.38]}, "guest_off_its_site_Å": 1.98, "largest_move_of_a_host_atom_Å": 0.87, "the_cell's_moment_μB": 0, "highest_filled_orbital": {"eV": 2.76, "percent_on_the_guest": 17}, "lowest_empty_orbital": {"eV": 5.15, "percent_on_the_guest": 15}}}}, "DD-RSH-CAM": {"moments_and_shares": "Hirshfeld's and Voronoi's, in our DFT code", "nearest_atoms_of_the_replaced_atom_Å": {"Si": [1.74, 1.74, 1.74]}, "by_charge": {"+4": {"is_settled": false, "nearest_atoms_Å": {"N": [1.91], "Si": [2.5]}, "guest_off_its_site_Å": 1.61, "largest_move_of_a_host_atom_Å": 1.06, "the_cell's_moment_μB": 0, "highest_filled_orbital": {"eV": -0.3, "percent_on_the_guest": 20}, "lowest_empty_orbital": {"eV": 3.62, "percent_on_the_guest": 30}}, "+3": {"is_settled": false, "nearest_atoms_Å": {"N": [2.65], "Si": [2.31]}, "guest_off_its_site_Å": 1.41, "largest_move_of_a_host_atom_Å": 1.01, "the_cell's_moment_μB": 1, "moment_on_the_guest_μB": 0.41, "highest_filled_orbital": {"eV": 0.0, "percent_on_the_guest": 32}, "lowest_empty_orbital": {"eV": 2.58, "percent_on_the_guest": 36}}, "+2": {"is_settled": false, "nearest_atoms_Å": {"Si": [2.22, 2.23, 2.77], "N": [2.5, 2.62, 2.63, 2.69]}, "guest_off_its_site_Å": 1.1, "largest_move_of_a_host_atom_Å": 1.01, "the_cell's_moment_μB": 0, "highest_filled_orbital": {"eV": -0.03, "percent_on_the_guest": 20}, "lowest_empty_orbital": {"eV": 3.17, "percent_on_the_guest": 46}}, "+1": {"is_settled": false, "nearest_atoms_Å": {"Si": [2.11, 2.11, 2.19]}, "guest_off_its_site_Å": 0.21, "largest_move_of_a_host_atom_Å": 0.67, "the_cell's_moment_μB": 1, "moment_on_the_guest_μB": 0.63, "highest_filled_orbital": {"eV": -0.03, "percent_on_the_guest": 38}, "lowest_empty_orbital": {"eV": 3.16, "percent_on_the_guest": 60}}, "0": {"is_settled": false, "nearest_atoms_Å": {"Si": [2.09, 2.11, 2.11]}, "guest_off_its_site_Å": 0.74, "largest_move_of_a_host_atom_Å": 0.39, "the_cell's_moment_μB": 0, "highest_filled_orbital": {"eV": 0.35, "percent_on_the_guest": 50}, "lowest_empty_orbital": {"eV": 6.86, "percent_on_the_guest": 11}}, "-2": {"is_settled": false, "nearest_atoms_Å": {"Si": [2.11, 2.12, 2.16]}, "guest_off_its_site_Å": 0.74, "largest_move_of_a_host_atom_Å": 0.7, "the_cell's_moment_μB": 0, "highest_filled_orbital": {"eV": 2.77, "percent_on_the_guest": 1}, "lowest_empty_orbital": {"eV": 6.76, "percent_on_the_guest": 12}}, "-4": {"is_settled": false, "nearest_atoms_Å": {"Si": [2.14, 2.3, 2.38]}, "guest_off_its_site_Å": 1.97, "largest_move_of_a_host_atom_Å": 0.88, "the_cell's_moment_μB": 0, "highest_filled_orbital": {"eV": 3.02, "percent_on_the_guest": 17}, "lowest_empty_orbital": {"eV": 6.3, "percent_on_the_guest": 14}}}}}, "structure": {"host": {"relaxed_in": "r²SCAN", "relaxed_by": "our DFT code", "cell": {"a": 7.606, "c": 2.906}, "sites": [["Si", "6h", 0.1754, 0.406, 0.25], ["N", "2c", "1/3", "2/3", 0.25], ["N", "6h", 0.3303, 0.2991, 0.25]], "starting_structure": "a measured one from the Crystallography Open Database"}, "defect_in_r²SCAN": {"supercell_vectors_Å": [[3.803, -6.587, 5.812], [-7.606, 0.0, 5.812], [-3.803, -6.587, -5.812]], "the_16_nearest_atoms_from_the_guest_by_charge_Å": {"+2": [["Si", 1.53, 0.37, -1.55], ["Si", 1.51, 0.43, 1.58], ["N", -1.76, 1.14, -1.39], ["N", -1.82, 1.17, 1.48], ["N", 1.79, -1.31, 1.47], ["N", 1.83, -1.35, -1.46], ["Si", -1.75, 2.1, 0.04], ["Si", 1.8, -2.28, 0.01], ["N", 0.66, 0.85, -2.95], ["N", 0.64, 0.91, 2.97], ["N", -3.11, -0.9, 0.03], ["N", 0.37, -3.26, 0.01], ["Si", -0.89, 1.61, -2.89], ["Si", -3.16, 0.01, -1.44], ["Si", -0.93, 1.63, 2.94], ["N", -0.74, 3.43, 0.02]], "+1": [["Si", 1.15, -0.55, 1.66], ["Si", 1.14, -0.57, -1.66], ["Si", -1.95, 1.01, 0.01], ["N", -2.34, 0.23, -1.5], ["N", -2.34, 0.23, 1.52], ["N", -1.25, 2.55, 0.01], ["N", 1.27, -2.26, 1.5], ["N", 1.28, -2.27, -1.48], ["N", 0.2, -0.02, 2.99], ["N", 0.17, -0.09, -2.99], ["N", 2.68, 0.17, -1.5], ["N", 2.68, 0.17, 1.51], ["Si", 0.4, 3.07, 0.0], ["N", 1.23, 2.56, -1.43], ["N", 1.23, 2.56, 1.44], ["Si", -1.4, 0.65, -2.91]], "0": [["Si", -1.45, 1.48, 0.0], ["Si", 1.36, 0.05, 1.59], ["Si", 1.36, 0.04, -1.6], ["N", -2.12, 0.93, -1.52], ["N", -2.12, 0.94, 1.52], ["N", 1.67, -1.66, 1.51], ["N", 1.67, -1.67, -1.52], ["Si", 1.58, -2.55, 0.0], ["N", 0.42, 0.51, -2.97], ["N", 0.44, 0.58, 2.97], ["N", -0.96, 3.1, 0.02], ["N", 2.9, 0.8, -1.48], ["N", 2.9, 0.8, 1.48], ["Si", -1.14, 1.27, -2.91], ["Si", -1.15, 1.3, 2.92], ["N", -3.32, -1.16, -0.01]], "-2": [["Si", 1.39, 0.01, 1.58], ["Si", 1.41, 0.0, -1.58], ["Si", -1.71, 1.3, 0.01], ["N", -1.98, 0.95, -1.74], ["N", -1.98, 0.96, 1.76], ["N", 1.75, -1.7, 1.5], ["N", 1.74, -1.72, -1.52], ["Si", 1.66, -2.59, 0.0], ["N", -0.94, 2.95, 0.02], ["N", 0.55, 0.47, -3.01], ["N", 0.57, 0.52, 3.02], ["N", 2.97, 0.74, 1.48], ["N", 2.98, 0.74, -1.47], ["Si", -1.0, 1.24, -3.02], ["Si", -3.18, -0.17, 1.27], ["Si", -3.18, -0.17, -1.27]], "-4, not settled": [["Si", 0.03, 1.81, 1.12], ["Si", 2.11, 0.67, -0.58], ["Si", -2.24, 0.39, -0.69], ["N", -1.6, 1.95, -1.06], ["N", -2.6, -0.59, 0.81], ["N", 1.35, 1.31, -2.19], ["Si", 2.06, 0.87, 1.88], ["N", 2.62, -1.03, -0.79], ["Si", -0.28, 2.01, -2.15], ["N", -1.19, 1.52, 2.37], ["N", -1.39, -2.75, -0.71], ["Si", 2.49, -1.89, 0.7], ["N", 1.08, -2.95, 0.7], ["Si", -2.24, -2.27, 0.75], ["N", -2.39, -0.58, -2.19], ["Si", -2.48, 0.39, 2.23]]}}}, "notes": {"on all the methods": ["Charges from +4 to −4 were calculated, in a supercell of 84 atoms whose images lie 9.6 Å apart. There, at one mean-value k-point, away from Γ, VASP relaxed 175 defect structures with PBEsol, and then, with r²SCAN, the best at each charge that the defect held. A relaxation stops, often at its first step in the second functional, once it is predicted to gain under 4 meV more in the first or 8 meV in the second (16 after its first step), and that gain is counted. One that runs out of steps may have up to 50 meV left. The size correction (after Kumagai and Oba) uses a static permittivity of 7.7 to 7.8 by axis. Of the structures in PBEsol, 88 began from random distortions on the reported site, at charges of +3, +2, +1, 0, −1, −2, −3 and −4, and eleven of these came to no usable end. Where PBEsol left other forms near the best there, the lowest few were relaxed in r²SCAN too. Last, 18 in PBEsol began from the best structure of a nearby charge. That stage, with its finds carried to nearby charges, lowered the first supercell's own state by 0.51 eV at −4. Each of two sites of N had its own search through the charges. The numbers here are for the site N2, on which the defect costs least in r²SCAN, to within 0.1 eV, in mid-gap.", "The levels on the other site are only for information, and are from r²SCAN's energies in the first supercell, counted from HSE06's valence-band top. On N1 it costs 0.39 eV more in mid-gap, and has (+2/+1) at 1.66 eV; (+1/0) at 2.19 eV; (0/−2) at 5.09 eV.", "An electron that might trap itself beside it wasn't sought.", "Only the nearest neighbours are listed, so longer bonds may be left out.", "An element's sites are numbered in the order in which the structure lists them.", "Every value leaves out spin–orbit coupling, which in r²SCAN hardly changes the host's gap.", "The host was relaxed with its symmetry kept. On a coarser k-mesh that both codes took, VASP's gap with the supercell's PAW files differs from our DFT code's in HSE06 by −0.003 eV (−0.1%), and in DD-RSH-CAM by +0.005 eV (+0.1%).", "DD-RSH-CAM's share of exact exchange comes from the electronic permittivity in r²SCAN, and wasn't made self-consistent. Fitted to the screening in the random-phase approximation on r²SCAN's bands, its inverse range is 1.46 Å⁻¹.", "The search can still miss a lower structure. In 91 settled defects of a random sample, twelve further random starting structures at each charge that they held lowered the least energy at some Fermi level by over 0.1 eV in 11, in r²SCAN's first supercell. The median of those falls was 0.4 eV (17% of the gap), and the largest 1.9 eV. Counting unstable charges too, 27 of 424 states fell by over 0.1 eV. This record's values include no such further random structures.", "To scale any error here, 0.1 eV is 1.7% of this crystal's gap in HSE06. The tests and other runs of ours that the methods' notes cite mostly used earlier builds of the programs."], "on r²SCAN": ["Aligned by the mean electrostatic potential, HSE06's valence-band top lies 0.69 eV below r²SCAN's, and its conduction-band bottom 0.10 eV above r²SCAN's, whose gap is 4.98 eV with the supercell's settings. Unless it is said below, a deep level stays put while those edges move, so its depth changes by that edge's shift.", "With r²SCAN, VASP also relaxed the states that are stable or nearly so in a larger supercell, of 168 atoms whose images lie 13.2 Å apart, and corrected them likewise. That changed their energies by +0.06 eV at +2, −0.03 eV at +1, −0.03 eV at 0, −0.04 eV at −1, 0.00 eV at −2, +0.02 eV at −3 and +0.33 eV at −4. The results include those changes, while the structures and the relaxation that follows a capture are the first cell's. Any other charge takes the change of the nearest one that was repeated. Counting from the valence-band top, the first cell alone gave (+2/+1) at 0.14 eV; (+1/0) at 0.96 eV; (0/−2) at 5.08 eV; (−2/−4) at 5.34 eV. Not all of that is settled. A still larger cell might move (−2/−4) by up to as much again, either way.", "The level (0/−2) takes more than one electron at once (negative U), and there the charge −1 lies 0.19 eV higher.", "At a charge of 0, it has 3 Si at 2.07 to 2.10 Å, where N had 3 Si at 1.74 Å, and lies 0.7 Å off the site. At a charge of +1, with one unpaired electron and 61% of the atoms' spin on one P, it has 3 Si at 2.09 to 2.20 Å, where N had 3 Si at 1.74 Å. At a charge of +2, it has 2 Si at 2.22 Å and 3 N at 2.52 to 2.66 Å, where N had 3 Si at 1.74 Å and 2 N at 2.81 Å (of which 1 Si is now 2.74 Å away), and lies 1.1 Å off the site, and one Si atom has moved 1.0 Å away from the defect's site. At a charge of −2, it has 3 Si at 2.11 to 2.15 Å, where N had 3 Si at 1.74 Å, and lies 0.8 Å off the site. At a charge of −4, it has 3 Si at 2.13 to 2.38 Å, where N had 3 Si at 1.74 Å (of which 1 Si is now 2.92 Å away), and lies 2.0 Å off the site, and one N atom has moved 0.9 Å away from the defect's site.", "At a charge of +1 the defect can capture an electron from the conduction-band bottom, which frees 4.80 eV. The atoms then move, by 4.4 amu^½ Å in mass-weighted distance, and give 1.24 eV to phonons, so the emission peaks at 3.56 eV. Of that relaxation, 0.24 eV is the correction for the cell's size, mostly for the ions' polarisation beyond it. The motion and its forces are only those within the cell. By the forces that set off that motion, the phonons' mean energy is 61 meV, and so the Huang–Rhys factor is 20. That makes the band 0.65 eV wide at half its height in the cold, and 0.71 eV at 300 K. The two states' parabolas cross 2.6 eV up, which is the classical barrier to capture without light. Any error in HSE06's gap passes into these energies. Stiff modes rule the phonons' mean energy, so the Huang–Rhys factor is a lower bound. The electron is taken from its band's edge, though by this method it first traps itself in this crystal, by perhaps 0.28 eV, which would lower the zero-phonon line by as much. In our tests of an earlier version of this method in GaN, emission peaks were 0.15 to 0.9 eV too low, or 4 to 26% of its gap.", "That near the valence-band top, and at so high a charge, (+2/+1) may not lie in the gap at all, given the error of the correction for the cell's size. The search stops at a charge of −4, though the defect may have room for more electrons. So a level may be missing, and the formation energy too high where the Fermi level is high.", "At a charge of −4, but for the move of the conduction-band bottom to HSE06's, electrons are bound hardly more deeply than in the perfect crystal, if at all, and may lie on the host. So that charge isn't counted. Whether a charge more negative than −2 is stable isn't known, since that turns on an energy that this method can't give.", "These numbers aren't settled, and are only for information. With the Fermi level at the valence-band top, the formation energy came out at 19.05 eV at a charge of −3 and 24.29 eV at −4. Counted from the valence-band top, the runs put the level (−2/−4) at 5.50 eV.", "N₂ is taken as no richer than at 1000 K and 1 bar, and all else is at 0 K.", "The supercell's shape and volume were held, and the strain around this P reaches its images, so the formation energies may be too high or too low.", "At a charge of +4 and +3, where it isn't stable, the last carriers may be the band's own, which only so small a cell holds near the defect. The size correction reaches 4.1 eV in the first supercell, so the energy at a charge of +4 and +3 is less sure. The level (+2/+1) lies inside r²SCAN's own valence band, and would leave the gap if it moved with that edge to HSE06's. By this method, the last hole at a charge of +2 is bound hardly more deeply, if at all, than one that traps itself in the perfect crystal, which gains 0.16 eV with its self-interaction avoided. So it may belong or pass to the host, and that charge may not be stable. HSE06 often makes so wide a gap too narrow, by a few tenths of an eV or, in the widest, by over 2 eV, so levels may lie further from one edge or both than is given, and one just inside the true gap may be missed. The edges' error also passes into the formation energies of charged states, and of those with a shallow or localised carrier.", "The chemical potentials rest on energies at 0 K in r²SCAN, by our DFT code, of the elements, the host and any competing phases, each relaxed within its symmetry and searched for lower magnetic states in small cells. Those phases were picked from lists of known and predicted crystals by earlier calculations and learned potentials' estimates, so one may have been missed. Unmeasured cells that seem to be only the host with a little of the guest weren't counted.", "At a charge of −4 it has moved so far that it is really an interstitial beside a vacancy."], "on HSE06": ["Our DFT code then relaxed the perfect cell and nine of the defect's structures in HSE06, on the same lattice. The perfect cell's atoms hardly moved. The valence-band top and the gap of 5.77 eV are HSE06's by our DFT code for the crystal's own cell, whose atoms were relaxed likewise, but on a k-mesh and with its symmetry kept. That hardly changed the gap.", "The study in r²SCAN has these doubts. At a charge of −4, but for the move of the conduction-band bottom to HSE06's, electrons are bound hardly more deeply than in the perfect crystal, if at all, and may lie on the host. So that charge isn't counted. Whether a charge more negative than −2 is stable isn't known, since that turns on an energy that this method can't give. The hybrid started only from its structures, so a level beside a charge of −4 isn't settled here either.", "At each structure's end our DFT code searched for a lower electronic state, with the net spin free. The atoms were held in that search, so it can miss a state that is lower only once they have moved. For the states that count it found none more than 0.03 eV lower.", "With r²SCAN, VASP also relaxed the states that are stable or nearly so in a larger supercell, of 168 atoms whose images lie 13.2 Å apart, and corrected them likewise. That changed their energies by +0.06 eV at +2, −0.03 eV at +1, −0.03 eV at 0, −0.04 eV at −1, 0.00 eV at −2, +0.02 eV at −3 and +0.33 eV at −4. HSE06 wasn't run in that cell, and its energies at those charges are given the same changes. A still larger cell might move a level by up to as much again, either way. Any other charge takes the change of the nearest one that was repeated.", "As the Fermi level rises through the gap, the defect's charge seems to go from +1 to 0, then −2, then −4. (+1/0) lies 0.84 eV above the valence-band top and 4.93 eV below the conduction-band bottom. (0/−2) lies 5.00 eV above the valence-band top and 0.76 eV below the conduction-band bottom. It takes more than one electron at once (negative U), and there the charge −1 lies 0.29 eV higher. (−2/−4) isn't settled, and came out 5.44 eV above the valence-band top and 0.32 eV below the conduction-band bottom. It takes more than one electron at once (negative U), and there the charge −3 lies 0.38 eV higher.", "Counting from the valence-band top, the study from r²SCAN's energies, in the same gap, has (+2/+1) at 0.04 eV; (+1/0) at 0.97 eV; (0/−2) at 5.10 eV; (−2/−4) at 5.50 eV. Not all of that study's levels are settled.", "At a charge of 0, it has 3 Si at 2.10 Å, where N had 3 Si at 1.74 Å, and lies 0.8 Å off the site. At a charge of +1, with one unpaired electron and 61% of the atoms' spin on one P, it has 3 Si at 2.11 to 2.19 Å, where N had 3 Si at 1.74 Å. At a charge of −2, it has 3 Si at 2.12 to 2.16 Å, where N had 3 Si at 1.74 Å, and lies 0.8 Å off the site, and one Si atom has moved 0.7 Å away from the defect's site. At a charge of −4, it has 3 Si at 2.15 to 2.38 Å, where N had 3 Si at 1.74 Å (of which 1 Si is now 2.94 Å away), and lies 2.0 Å off the site, and one N atom has moved 0.9 Å away from the defect's site.", "At a charge of +2 it can rearrange, but the best such structure that was found misses being stable by 0.00 eV where it comes nearest: it has 2 Si at 2.24 Å and 4 N at 2.50 to 2.69 Å, where N had 3 Si at 1.74 Å and 3 N at 2.81 Å (of which 1 Si is now 2.76 Å away), and lies 1.1 Å off the site, and one Si atom has moved 1.0 Å away from the defect's site.", "The defect's own relaxation in HSE06 gained 0.02 eV at +4, 0.04 eV at +3, 0.01 eV at +2, 0.01 eV at +1, 0.02 eV at 0, 0.02 eV at −1, 0.02 eV at −2, 0.02 eV at −3 and 0.01 eV at −4.", "The following capture's numbers are only for information, and aren't settled, since one of its two states isn't counted as stable. At a charge of −2 the defect can capture a hole from the valence-band top, which frees 4.71 eV. The atoms then move, by 4.9 amu^½ Å in mass-weighted distance, and give 1.63 eV to phonons, so the emission peaks at 3.08 eV. Of that relaxation, 0.17 eV is the correction for the cell's size, mostly for the ions' polarisation beyond it. The motion and its forces are only those within the cell. By the forces that set off that motion, the phonons' mean energy is 88 meV, and so the Huang–Rhys factor is 19. That makes the band 0.89 eV wide at half its height in the cold, and 0.92 eV at 300 K. The two states' parabolas cross 1.5 eV up, which is the classical barrier to capture without light. Any error in HSE06's gap passes into these energies. This capture is at the level (−1/−2), 4.71 eV above the valence-band top and 1.05 eV below the conduction-band bottom. That isn't among the levels above, since the state at a charge of −1 misses being stable by 0.29 eV where it comes nearest. In that state, with one unpaired electron and 50% of the atoms' spin on two Si and one P, it has 4 Si at 2.11 to 2.55 Å, where N had 3 Si at 1.74 Å, and lies 0.9 Å off the site.", "The search stops at a charge of −4, though the defect may have room for more electrons. So a level may be missing where the Fermi level is high.", "HSE06 often makes so wide a gap too narrow, by a few tenths of an eV or, in the widest, by over 2 eV, so levels may lie further from one edge or both than is given, and one just inside the true gap may be missed.", "At a charge of −4 it has moved so far that it is really an interstitial beside a vacancy."], "on DD-RSH-CAM": ["Our DFT code then relaxed the perfect cell and nine of the defect's structures in DD-RSH-CAM, on the same lattice. The perfect cell's atoms moved by up to 0.01 Å, which gained 0.00 eV, and the defect's structures were given the same moves beforehand. The valence-band top and the gap of 6.87 eV are DD-RSH-CAM's by our DFT code for the crystal's own cell, whose atoms were relaxed likewise, but on a k-mesh and with its symmetry kept. That hardly changed the gap. DD-RSH-CAM's share of exact exchange falls from 100% at short range to 25% at long range, which is the inverse of the crystal's electronic permittivity, and is half way between at 0.3 Å.", "The study in r²SCAN has these doubts. At a charge of −4, but for the move of the conduction-band bottom to HSE06's, electrons are bound hardly more deeply than in the perfect crystal, if at all, and may lie on the host. So that charge isn't counted. Whether a charge more negative than −2 is stable isn't known, since that turns on an energy that this method can't give. The hybrid started only from its structures, so a level beside a charge of −4 isn't settled here either.", "At each structure's end our DFT code searched for a lower electronic state, with the net spin free. The atoms were held in that search, so it can miss a state that is lower only once they have moved. For the states that count it found none more than 0.03 eV lower.", "With r²SCAN, VASP also relaxed the states that are stable or nearly so in a larger supercell, of 168 atoms whose images lie 13.2 Å apart, and corrected them likewise. That changed their energies by +0.06 eV at +2, −0.03 eV at +1, −0.03 eV at 0, −0.04 eV at −1, 0.00 eV at −2, +0.02 eV at −3 and +0.33 eV at −4. DD-RSH-CAM wasn't run in that cell, and its energies at those charges are given the same changes. A still larger cell might move a level by up to as much again, either way. Any other charge takes the change of the nearest one that was repeated.", "As the Fermi level rises through the gap, the defect's charge seems to go from +4 to +3, then +2, then +1, then 0, then −2, then −4. (+4/+3) lies 0.15 eV above the valence-band top and 6.73 eV below the conduction-band bottom. (+3/+2) lies 0.24 eV above the valence-band top and 6.63 eV below the conduction-band bottom. (+2/+1) lies 0.43 eV above the valence-band top and 6.44 eV below the conduction-band bottom. (+1/0) lies 1.50 eV above the valence-band top and 5.37 eV below the conduction-band bottom. (0/−2) lies 5.72 eV above the valence-band top and 1.15 eV below the conduction-band bottom. It takes more than one electron at once (negative U), and there the charge −1 lies 0.31 eV higher. (−2/−4) isn't settled, and came out 6.30 eV above the valence-band top and 0.57 eV below the conduction-band bottom. It takes more than one electron at once (negative U), and there the charge −3 lies 0.54 eV higher.", "Counting from the valence-band top, the study from r²SCAN's energies, in HSE06's gap of 5.8 eV, has (+2/+1) at 0.04 eV; (+1/0) at 0.97 eV; (0/−2) at 5.10 eV; (−2/−4) at 5.50 eV. That puts (+2/+1) 5.72 eV, (+1/0) 4.80 eV, (0/−2) 0.67 eV and (−2/−4) 0.27 eV below HSE06's conduction-band bottom. Not all of that study's levels are settled.", "At a charge of 0, it has 3 Si at 2.10 Å, where N had 3 Si at 1.74 Å, and lies 0.7 Å off the site. At a charge of +1, with one unpaired electron and 63% of the atoms' spin on one P, it has 3 Si at 2.11 to 2.19 Å, where N had 3 Si at 1.74 Å. At a charge of +2, it has 2 Si at 2.23 Å and 4 N at 2.50 to 2.69 Å, where N had 3 Si at 1.74 Å and 3 N at 2.81 Å (of which 1 Si is now 2.77 Å away), and lies 1.1 Å off the site, and one Si atom has moved 1.0 Å away from the defect's site. At a charge of −2, it has 3 Si at 2.11 to 2.16 Å, where N had 3 Si at 1.74 Å, and lies 0.7 Å off the site.", "The defect's own relaxation in DD-RSH-CAM gained 0.05 eV at +4, 0.07 eV at +3, 0.02 eV at +2, 0.02 eV at +1, 0.02 eV at 0, 0.03 eV at −1, 0.03 eV at −2, 0.04 eV at −3 and 0.04 eV at −4.", "At a charge of +1 the defect can capture an electron from the conduction-band bottom, which frees 5.37 eV. The atoms then move, by 4.3 amu^½ Å in mass-weighted distance, and give 1.17 eV to phonons, so the emission peaks at 4.20 eV. Of that relaxation, 0.25 eV is the correction for the cell's size, mostly for the ions' polarisation beyond it. The motion and its forces are only those within the cell. By the forces that set off that motion, the phonons' mean energy is 65 meV, and so the Huang–Rhys factor is 18. That makes the band 0.65 eV wide at half its height in the cold, and 0.71 eV at 300 K. The two states' parabolas cross 3.8 eV up, which is the classical barrier to capture without light. Any error in DD-RSH-CAM's gap passes into these energies. Stiff modes rule the phonons' mean energy, so the Huang–Rhys factor is a lower bound. This hybrid's light, as it's calculated here, wasn't checked against measurement.", "That near the valence-band top, and at so high a charge, (+4/+3) and (+3/+2) may not lie in the gap at all, given the error of the correction for the cell's size. The search stops at a charge of −4, though the defect may have room for more electrons. So a level may be missing where the Fermi level is high.", "The charges +3 and +2 are stable by 0.10 eV at most, which is within this method's error, so they may not all be stable. In the study in r²SCAN, the last hole at a charge of +4, +3 and +2 is bound hardly more deeply, if at all, than one that traps itself in the perfect crystal, which gains 0.16 eV with its self-interaction avoided. So it may belong or pass to the host, and those charges may not be stable.", "No charge more positive than +4 was calculated, though it may reach one, so a level may be missing, and the formation energy too high."]}, "run_times": ["HSE06 single point, with a search for lower states, in our DFT code (84 atoms): 217 s on 8 vCPUs (AMD EPYC).", "HSE06 relaxation, with a search for lower states, in our DFT code, 10 runs (84 atoms): 79 to 840 s each on 8 vCPUs (AMD EPYC, Intel Xeon).", "HSE06 band edges of the host in our DFT code (14 atoms): 9 s on 16 vCPUs (AMD EPYC).", "HSE06 relaxation of the host's own cell in our DFT code (14 atoms): 15 s on 8 vCPUs (AMD EPYC).", "HSE06 band edges of the host in our DFT code (14 atoms): 36 s on 8 vCPUs (Intel Xeon).", "DD-RSH-CAM single point, with a search for lower states, in our DFT code (84 atoms): 264 s on 8 vCPUs (AMD EPYC).", "DD-RSH-CAM relaxation, with a search for lower states, in our DFT code, 10 runs (84 atoms): 142 to 1,462 s each on 8 vCPUs (AMD EPYC, Intel Xeon).", "DD-RSH-CAM band edges of the host in our DFT code (14 atoms): 12 s on 16 vCPUs (AMD EPYC).", "DD-RSH-CAM relaxation of the host's own cell in our DFT code (14 atoms): 55 s on 8 vCPUs (Intel Xeon).", "DD-RSH-CAM band edges of the host in our DFT code (14 atoms): 49 s on 8 vCPUs (Intel Xeon).", "HSE06 single point, with a search for lower states, in our DFT code (84 atoms): 12 s on one H100.", "DD-RSH-CAM single point, with a search for lower states, in our DFT code (84 atoms): 10 s on one H200.", "HSE06 single point of a reference in our DFT code, 2 runs (2 to 4 atoms): 8 to 54 s each on 8 vCPUs (AMD EPYC, Intel Xeon).", "r²SCAN single point, with a search for lower states, in our DFT code, 6 runs (84 atoms): 31 to 61 s each on 8 vCPUs (AMD EPYC, Intel Xeon).", "r²SCAN single point of a reference in our DFT code, 2 runs (2 to 4 atoms): 3 to 4 s each on 8 vCPUs (AMD EPYC).", "G₀W₀ of the host in our DFT code (14 atoms): 8 s on 16 vCPUs (AMD EPYC).", "G₀W₀ of a doped supercell in our DFT code, 4 runs (84 atoms): 40 to 122 s each on 16 vCPUs (AMD EPYC, Intel Xeon)."]}